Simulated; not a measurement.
{"formula": "LaMg3P3", "space_group": "R-3", "property": "orbital make-up of the electronic states", "method": {"name": "r²SCAN, with Löwdin's projections of the states", "program": "our DFT code", "known_error": "In our tests on 61 crystals, our DFT code and VASP agreed within 0.05 eV on a centre and 1 point on a share nine times in ten, but another choice of orbitals often changes a share by 10 to 60% of itself, and typically moves a centre by 0.1 eV, or by 0.3 for an early metal's d and 0.7 for a metal's p."}, "notes": ["Our DFT code projects the states on free atoms' orbitals, made orthogonal by Löwdin's method, and our own script averages over energy, so counts and shares are approximate.", "A shell's centre is the mean energy of the middle 80% of its filled states, over all its element's atoms, and its marks are the means around their 10% and 90% points. Its count includes its share of the bonds, so a formally empty shell has one too.", "Energies are from the valence-band top, and states are counted down to −12 eV, or −17 for La 5d and P 3p. A shell may have gaps between its marks, so its centre is a mean and needn't be a level. Weight in a distant band can pull a mark far out, and the centre too.", "The shares of the highest filled and the lowest empty state are means over any states that are degenerate with them. Those within 0.3 eV can differ, since a flatter band nearby can outweigh that state.", "The rest of the states lies in shells that aren't named, such as most elements' outer s, or in no orbital, as between the atoms. Most metals' empty p shells aren't projected on, so their neighbours' counts and shares take in part of that weight.", "The d shell of La is wide enough to take in part of the neighbours' states, so its weight in the filled states can be too high.", "The f shell of La is empty in the free atom, so its count is mixed in from other states, and its weight in the filled states depends much on the projection.", "r²SCAN puts the empty f levels of La too low, so their share of the lowest empty states can be too high.", "The remaining notes are on the crystal's structure and ground state.", "The gap in r²SCAN is typically 20 to 30% too narrow, by our tests."], "caution": "The crystal's structure or ground state is in some doubt; see the notes after the results.", "values": {"filled_shells": {"La 5d": {"electrons_per_atom": 1.9, "centre_eV": null, "lower_mark_eV": null, "upper_mark_eV": -0.9}, "La 4f": {"electrons_per_atom": 0.2, "centre_eV": -1.07, "lower_mark_eV": -4.0, "upper_mark_eV": -0.3}, "P 3p": {"electrons_per_atom": 4.7, "centre_eV": -1.69, "lower_mark_eV": -3.3, "upper_mark_eV": -0.5}}, "shares_within_0.3_eV_of_the_valence_band_top_percent": {"P 3p": 88, "La 4f": 6, "La 5d": 3, "the rest": 4}, "shares_within_0.3_eV_of_the_conduction_band_bottom_percent": {"La 5d": 61, "P 3p": 10, "La 4f": 3, "the rest": 26}, "shares_of_the_highest_filled_state_percent": {"P 3p": 89, "La 4f": 8, "the rest": 3}, "shares_of_the_lowest_empty_state_percent": {"La 5d": 57, "P 3p": 11, "La 4f": 2, "the rest": 31}}, "structure": {"cell": {"a": 7.425, "c": 21.057}, "sites": [["La", "6c", 0, 0, 0.167], ["Mg", "18f", 0.008, 0.3148, 0.621], ["P", "18f", 0.0047, 0.3548, 0.413]], "relaxed_in": "r²SCAN", "starting_structure": "a calculated one from the Alexandria database"}, "ground_state": {"method": "r²SCAN", "program": "our DFT code", "energy_above_hull_meV_per_atom": 38, "magnetic_order": "none"}, "notes_on_the_results": {"notes": ["Part of La 5d lies far down, among the s bands, which pull its lower mark down to −9.0 eV, and can pull its centre too, which comes out at −2.71 eV, so neither is given as a value.", "The remaining notes are on the crystal's structure and ground state.", "Another structure of this formula, one built by analogy with a form of LaZn₃P₃, in space group P6_3/mmc, lies 19 meV per atom below the crystal."]}, "run_times": {"this_property": ["Our DFT code, r²SCAN single point with density of states (14 atoms, 4×4×4 k-mesh, 9×9×9 k-mesh for the density of states): 21 s on 16 vCPUs (AMD EPYC)."]}}